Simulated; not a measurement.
{"material": "I4₁md TaP(001) on Pm-3m LaCd(110)", "family": "joints between two conductors", "design": {"substrate": "LaCd", "film": "TaP", "fit": 1}, "method": "One abrupt interface between two stoichiometric slabs in vacuum, at 0 K, with the film strained to the substrate. Indices are on the axes of each space group's standard setting. Each crystal was relaxed beforehand in r²SCAN+rVV10 in VASP. The learned potential PET-MAD ranked its faces and endings, and with D3 chose the arrangement, and but for magnetic metals and some other magnets set the film's thinning and inner displacements and each slab's far face, which DFT holds as they are. On earlier builds of our DFT code (PAW, 480 eV, dipole correction), r²SCAN+rVV10 first relaxed up to 6 Å on each side of the interface, and the same atoms of each slab alone, for up to three pairs of endings. The reported pair is the one that then had the highest work of separation less the cost of its two cuts, which is the potential's less what the bare slabs gain in DFT. The (001) of TaP is cut with its metal outermost. Wherever its bare slab's outer plane isn't yet wholly of P, the method starts that slab again with its outer bilayer slid and turned over, so that each Ta lies over an atom of P in the next bilayer, and each P over one of Ta. The film is then joined to the substrate again. PET-MAD, with D3, tries 48 placings of the two relaxed slabs as rigid bodies, and r²SCAN+rVV10 relaxes the best. That cell ends 0.23 J/m² below the first, so it's reported, and its positions from the learned potential are that placing's. In the reported joined cell, TaP's outer plane is wholly of P. The other bare slab is the search's own, and may not be its lowest.", "check_against_measurements": {"summary": "The works were compared with published values for 30 pairs. The 6 pairs of solid elements, whose values rest on estimated surface energies, were 0.27 J/m² off (root mean square), but the 24 of a metal on a carbide, nitride or boride, mostly measured as liquid drops and then raised by 28% (the median by which the solid metals' calculated surface energies exceed their liquids' measured surface tensions), were 1.3 J/m² too high on average, and their differences hardly beat predicting none (1.15 against 1.26 J/m²). The work functions of 41 faces, nearly all of elements, were 0.31 eV off, and 0.11 eV too low on average. Works between other compounds, and the distance, are unchecked. About a fifth of the library was added after this comparison: most of its magnets, ordered alloys and semimetals, every crystal of over 24 atoms, and those with Pr, Nd or a noble gas.", "properties": {"work of separation": {"bar": "missed, with an error in a change of 1.18 J/m², against a bar of 0.45 and 1.44 for predicting no change", "least_change_taken_as_resolved": "1.45 J/m²"}, "contact potential": {"bar": "missed, with an error in a change of 0.41 eV, against a bar of 0.30 and 0.82 for predicting no change", "least_change_taken_as_resolved": "0.45 eV"}}}, "warnings": ["Nothing tests how far the two crystals would react in time, or whether this interface could be grown. Other faces, endings or oxygen contents can give very different values."], "caution": "Some of these results are doubtful; see the notes after them.", "substrate": {"formula": "LaCd", "space_group": "Pm-3m", "lattice_lengths_A": [3.905, 3.905, 3.905], "face": "(110)", "cells_in_the_ending": 1, "outer_planes_before_relaxing": "LaCd, LaCd at 2.8 Å", "on_the_relaxed_bare_face": "each element's outermost atom lies at a depth of 0.0 Å for La and 0.1 Å for Cd", "bare_work_function_eV": 3.25}, "film": {"formula": "TaP", "space_group": "I4_1md", "lattice_lengths_A": [3.318, 3.318, 11.35], "face": "(001)", "cells_in_the_ending": 1, "outer_planes_before_relaxing": "Ta, P at 0.9 Å, Ta at 2.8 Å", "on_the_relaxed_bare_face": "each element's outermost atom lies at a depth of 0.0 Å for P and 0.9 Å for Ta", "note": "The lattice lengths are the unstrained crystal's, and the bare levels the strained film's.", "bare_work_function_eV": 4.41}, "fit": "6 cells of TaP(001) on 3 of LaCd(110), with [010] along [1-11], in 64.7 Å² and 90 atoms; the film is strained by +1.9% and −3.9% in the plane and +1.2% along its normal", "values": {"work_of_separation_J_per_m2": 2.17, "shortest_distance_across_A": 2.79, "contact_potential_eV": 1.16}, "standard_errors": {}, "definitions": {"work_of_separation_J_per_m2": "The energy to part the interface into two relaxed slabs, with the film still strained.", "shortest_distance_across_A": "The shortest distance between an atom of the substrate and one of the film.", "contact_potential_eV": "The film's work function less the substrate's, on the bare faces that join."}, "search": ["the learned potential PET-MAD, with D3's dispersion, relaxed 32 placings, and has a work of separation of 3.57 J/m² for the first joined cell, against its own bare slabs", "LaCd ends, before relaxing and in one cell of its face, in LaCd, LaCd at 2.8 Å", "TaP ends, before relaxing and in one cell of its face, in Ta, P at 0.9 Å, Ta at 2.8 Å"], "other_endings": [], "bonding": "shortest distance across 2.79 Å (P–Cd, the film's atom first); contacts within 1.17 times their covalent radii and 0.7 Å of both atoms' shortest: P–Cd 3.1 per nm² at 2.79–2.80 Å, P–La 15.5 per nm² at 2.86–3.30 Å, Ta–La 3.1 per nm² at 3.14–3.15 Å, Ta–Cd 3.1 per nm² at 3.29 Å", "structure": {"cell_A": [[3.905, 5.523, 0.0], [-7.811, 5.523, 0.0], [0.0, 0.0, 40.32]], "symbols": "La Cd La Cd La Cd La Cd La Cd La Cd La Cd La Cd La Cd La Cd La Cd La Cd La Cd La Cd La Cd P Ta P Ta P Ta P Ta P Ta P Ta P Ta P Ta P Ta P Ta P Ta P Ta P Ta P Ta P Ta P Ta P Ta P Ta P Ta P Ta P Ta P Ta P Ta P Ta P Ta P Ta P Ta P Ta P Ta P Ta", "substrate_atoms": 30, "positions_from_the_learned_potential_A": [[-3.91, 5.52, 7.4], [-1.95, 8.28, 7.56], [-3.91, 8.28, 10.24], [-1.95, 5.53, 10.05], [-3.91, 5.52, 12.92], [-1.95, 8.28, 12.92], [-3.9, 8.28, 15.63], [-1.96, 5.52, 15.75], [-3.91, 5.51, 18.4], [-1.95, 8.27, 18.28], [-3.91, 11.04, 7.4], [-5.86, 8.28, 7.56], [-0.0, 2.76, 10.24], [-5.86, 5.53, 10.05], [0.0, 0.0, 12.92], [1.95, 2.76, 12.92], [0.0, 2.76, 15.63], [-5.86, 5.52, 15.75], [-3.9, 11.04, 18.4], [-5.85, 8.28, 18.28], [-0.0, 5.52, 7.4], [-1.95, 2.76, 7.56], [-0.0, 8.28, 10.24], [1.96, 5.53, 10.05], [0.0, 5.52, 12.92], [-1.95, 2.76, 12.92], [-0.0, 8.28, 15.63], [1.95, 5.52, 15.75], [0.0, 5.51, 18.4], [-1.95, 2.75, 18.28], [-2.99, 9.61, 32.92], [2.55, 3.63, 31.98], [-3.96, 8.23, 30.02], [3.53, 5.01, 29.03], [2.55, 3.63, 27.16], [-2.99, 9.62, 26.2], [3.52, 5.01, 24.31], [-3.96, 8.24, 23.4], [1.24, 4.55, 20.66], [-3.64, 5.93, 21.59], [-0.38, 7.77, 32.92], [-2.66, 7.31, 31.98], [-1.36, 6.39, 30.02], [-1.68, 8.69, 29.03], [-2.66, 7.31, 27.16], [-0.38, 7.77, 26.2], [-1.69, 8.7, 24.31], [-1.36, 6.39, 23.4], [-5.92, 5.47, 20.66], [-1.04, 4.09, 21.59], [2.22, 5.93, 32.92], [-0.05, 5.47, 31.98], [1.25, 4.55, 30.02], [0.92, 6.85, 29.03], [-0.06, 5.47, 27.16], [2.22, 5.93, 26.2], [0.92, 6.85, 24.31], [1.24, 4.55, 23.4], [-1.36, 6.39, 20.66], [-1.69, 8.7, 21.59], [-4.94, 6.85, 32.92], [0.6, 0.87, 31.98], [-5.91, 5.47, 30.02], [1.57, 2.25, 29.03], [0.59, 0.87, 27.16], [-4.94, 6.85, 26.2], [1.57, 2.25, 24.31], [-5.92, 5.47, 23.4], [-3.31, 3.63, 20.66], [1.57, 2.25, 21.59], [-2.34, 5.01, 32.92], [-4.61, 4.55, 31.98], [-3.31, 3.63, 30.02], [-3.63, 5.93, 29.03], [-4.61, 4.55, 27.16], [-2.34, 5.01, 26.2], [-3.64, 5.93, 24.31], [-3.31, 3.63, 23.4], [-3.96, 8.23, 20.66], [0.92, 6.85, 21.59], [0.27, 3.17, 32.92], [-2.01, 2.71, 31.98], [-0.71, 1.79, 30.02], [-1.03, 4.09, 29.03], [-2.01, 2.71, 27.16], [0.27, 3.17, 26.2], [-1.04, 4.09, 24.31], [-0.71, 1.79, 23.4], [-0.71, 1.79, 20.66], [3.52, 5.01, 21.59]], "relaxed_positions_A": [[-3.91, 5.52, 7.4], [-1.95, 8.28, 7.56], [-3.91, 8.28, 10.24], [-1.95, 5.53, 10.05], [-3.91, 5.52, 12.92], [-1.95, 8.28, 12.92], [-3.92, 8.27, 15.7], [-1.96, 5.59, 15.59], [-3.83, 5.58, 18.69], [-1.8, 8.37, 18.39], [-3.91, 11.04, 7.4], [-5.86, 8.28, 7.56], [-0.0, 2.76, 10.24], [-5.86, 5.53, 10.05], [0.0, 0.0, 12.92], [1.95, 2.76, 12.92], [-0.08, 2.67, 15.68], [-5.88, 5.51, 15.84], [-4.03, 10.92, 18.69], [-6.05, 8.14, 18.39], [-0.0, 5.52, 7.4], [-1.95, 2.76, 7.56], [-0.0, 8.28, 10.24], [1.96, 5.53, 10.05], [0.0, 5.52, 12.92], [-1.95, 2.76, 12.92], [0.07, 8.37, 15.68], [1.95, 5.44, 15.59], [-0.02, 5.5, 18.3], [-1.97, 2.74, 18.54], [-2.97, 9.62, 33.05], [2.57, 3.64, 32.11], [-3.94, 8.24, 30.15], [3.55, 5.02, 29.15], [2.57, 3.64, 27.29], [-2.97, 9.63, 26.33], [3.53, 5.03, 24.44], [-3.94, 8.25, 23.55], [1.33, 4.54, 20.64], [-3.62, 5.99, 21.8], [-0.36, 7.78, 33.05], [-2.64, 7.32, 32.11], [-1.34, 6.4, 30.15], [-1.66, 8.7, 29.15], [-2.64, 7.32, 27.29], [-0.36, 7.79, 26.33], [-1.65, 8.7, 24.42], [-1.33, 6.4, 23.5], [-5.89, 5.49, 20.79], [-1.0, 4.12, 21.63], [2.24, 5.94, 33.05], [-0.03, 5.48, 32.11], [1.27, 4.56, 30.15], [0.94, 6.86, 29.15], [-0.04, 5.48, 27.29], [2.24, 5.94, 26.33], [0.94, 6.87, 24.41], [1.25, 4.57, 23.5], [-1.41, 6.42, 20.64], [-1.69, 8.7, 21.66], [-4.92, 6.86, 33.05], [0.62, 0.88, 32.11], [-5.89, 5.48, 30.15], [1.59, 2.26, 29.15], [0.61, 0.88, 27.29], [-4.92, 6.87, 26.33], [1.58, 2.27, 24.42], [-5.9, 5.48, 23.54], [-3.32, 3.66, 20.8], [1.61, 2.26, 21.66], [-2.31, 5.02, 33.05], [-4.59, 4.56, 32.11], [-3.29, 3.64, 30.15], [-3.61, 5.94, 29.15], [-4.59, 4.56, 27.29], [-2.32, 5.02, 26.33], [-3.61, 5.94, 24.44], [-3.29, 3.64, 23.52], [-3.94, 8.25, 20.62], [0.93, 6.85, 21.63], [0.29, 3.18, 33.05], [-1.99, 2.72, 32.11], [-0.68, 1.8, 30.15], [-1.01, 4.1, 29.15], [-1.99, 2.72, 27.29], [0.29, 3.18, 26.33], [-1.02, 4.1, 24.41], [-0.69, 1.81, 23.52], [-0.66, 1.78, 20.8], [3.55, 4.98, 21.8]], "largest_force_eV_per_A": 0.032}, "notes_on_the_results": {"warnings": ["TaP has few states at its Fermi level, which its faces, strain or doping can therefore move, and it's calculated without spin–orbit coupling.", "The joined cell has rearranged, moving an atom of Ta in TaP by 2.1 Å, and another search could end elsewhere.", "Alone, the slab of TaP has rearranged, moving an atom of Ta by 2.0 Å, much as in the joined cell. Its bare levels are that slab's, and the work is measured against it.", "The new slab is one more start, and not a search of the face's reconstructions, and the second joined cell is one more placing. A lower joined cell would have a higher work, and could have another line-up and dipole. The comparison with measurements had each search's own bare slabs and joined cell, so it doesn't test a work that is found this way."]}, "run_times": ["structure search with the learned potential PET-MAD and D3 (90 atoms): 196 s on 16 vCPUs (AMD EPYC).", "r²SCAN+rVV10 relaxation of a slab in our DFT code, 3 runs (30 to 90 atoms): 38 to 330 s each on 16 vCPUs (AMD EPYC, Intel Xeon).", "r²SCAN+rVV10 single point of a slab in our DFT code (90 atoms): 357 s on 60 vCPUs (Intel Xeon).", "r²SCAN+rVV10 single point of a slab in our DFT code, 2 runs (30 to 60 atoms): 208 to 250 s each on 16 vCPUs (Intel Xeon).", "r²SCAN+rVV10 single point of a slab in our DFT code, 2 runs (90 atoms): 226 to 326 s each on 32 vCPUs (AMD EPYC, Intel Xeon).", "r²SCAN+rVV10 single point of a slab in our DFT code, 3 runs (30 to 60 atoms): 207 to 403 s each on 16 vCPUs (Intel Xeon).", "r²SCAN+rVV10 relaxation of a slab in our DFT code (60 atoms): 301 s on 8 vCPUs (Intel Xeon).", "search of a film's placings with the learned potential PET-MAD and D3 (90 atoms): 81 s on 16 vCPUs (AMD EPYC).", "r²SCAN+rVV10 relaxation of a slab in our DFT code (90 atoms): 336 s on 16 vCPUs (Intel Xeon)."]}